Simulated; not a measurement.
{"formula": "BaSrAuIn", "space_group": "Amm2", "property": "electric field gradients and quadrupole couplings", "method": {"name": "r²SCAN", "program": "dft", "known_error": "These runs use's own PAW data, which differ from the ground state's."}, "notes": ["The gradients are for atoms at rest. Vzz is the tensor's principal value of largest size. A coupling is the size of eQVzz/h, for the isotope's tabulated quadrupole moment Q (Stone, IAEA, INDC(NDS)-0833, 2021).", "Spin–orbit coupling is left out, which can move the gradients at and beside Au and In. In our tests it moved some heavy elements' by next to nothing, and Bi's in Bi₂Se₃ by over half."], "caution": "Some of these results are doubtful; see the notes after them.", "structure": {"cell": {"a": 4.928, "b": 4.601, "c": 12.51}, "sites": [["Ba", "2a", 0, 0, 0], ["Sr", "2b", 0.5, 0, 0.2814], ["Au", "2b", 0.5, 0, 0.5906], ["In", "2a", 0, 0, 0.7123]], "relaxed_in": "r²SCAN", "starting_structure": "a calculated one from the Alexandria database"}, "values": {"sites": {"Ba": {"Vzz_1e21_V_per_m2": 4.13, "asymmetry": 0.41, "isotope": "137Ba", "quadrupole_coupling_size_MHz": 23.6, "highest_NQR_line_MHz": 12.1}, "Sr": {"Vzz_1e21_V_per_m2": 4.89, "asymmetry": 0.35, "isotope": "87Sr", "quadrupole_coupling_size_MHz": 36.0, "highest_NQR_line_MHz": 5.95}, "Au": {"Vzz_1e21_V_per_m2": 33.6, "asymmetry": 0.78, "Vzz_axis": "along b", "isotope": "197Au", "quadrupole_coupling_size_MHz": 445, "highest_NQR_line_MHz": 244}, "In": {"Vzz_1e21_V_per_m2": 7.96, "asymmetry": 0.85, "isotope": "115In", "quadrupole_coupling_size_MHz": 149, "highest_NQR_line_MHz": 23.2}}}, "ground_state": {"method": "r²SCAN", "program": "dft", "energy_above_hull_meV_per_atom": 100, "magnetic_order": "none"}, "notes_on_the_results": {"notes": ["By Löwdin's projections in the DFT code, Au's d orbitals hold 9.69 electrons, and dxy + dx²−y² − (dxz + dyz)/2 − dz² is −0.02, with z along the axis of Vzz. These counts move charge from anions to cations, so they compare only between sites with like neighbours, and to about 0.03 electron. A positive imbalance makes Vzz more positive, but uneven p orbitals, which aren't counted, often outweigh it.", "The gradient at Au is less sure than the known error says. Those of linear gold(I) were 11 to 38% too small, and those of square-planar gold(III) up to 1.9 mm/s off, most of all where the measured one is near zero.", "At Ba, Sr and In, a coarser mesh of k-points may change the gradient by up to a quarter, or by 0.04 × 10²¹ V/m² where it is small.", "Where the asymmetry is near 1, Vzz's sign and axis say little."]}, "run_times": {"this_property": ["r²SCAN single point with electric field gradients (4 atoms, 7,344 k-points): 2.3 min on 4 vCPUs (Intel Xeon).", "r²SCAN single point with electric field gradients on a coarser k-mesh as a check (4 atoms, 3,024 k-points): 2.2 min on 4 vCPUs (Intel Xeon).", "r²SCAN single point (4 atoms, 1,512 k-points): 33 s on 4 vCPUs (AMD EPYC).", "Together these used 20 vCPU-minutes."]}}